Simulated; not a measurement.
{"formula": "PdPt7Bi2P2", "space_group": "I4/mmm", "property": "band gap", "method": {"name": "HSE06, without phonons or spin–orbit coupling", "program": "dft", "known_error": "In our tests HSE06 closed several narrow gaps, of up to 0.3 eV, and an optical one of 0.75 eV. A zero can also be false where the real crystal has a lower symmetry."}, "structure": {"cell": {"a": 3.927, "c": 29.247}, "sites": [["Pd", "2a", 0, 0, 0], ["Pt", "2b", 0, 0, 0.5], ["Pt", "4e", 0, 0, 0.3074], ["Pt", "8g", 0, 0.5, 0.0707], ["Bi", "4e", 0, 0, 0.21], ["P", "4e", 0, 0, 0.3853]], "relaxed_in": "r²SCAN", "starting_structure": "a calculated one from the Alexandria database"}, "values": {"band_gap_eV": 0.0, "band_gap_with_spin_orbit_eV": null}, "ground_state": {"method": "r²SCAN", "program": "dft", "energy_above_hull_meV_per_atom": 24, "band_gap_eV": 0.0, "band_gap_with_spin_orbit_eV": 0.0, "magnetic_order": "none"}, "notes_on_the_results": {"notes": ["HSE06 with spin–orbit coupling wasn't run, since so plain a metal would have no gap with it either."]}, "run_times": {"this_property": ["HSE06 single point with band energies (12 atoms, 81 k-points, bands at 12 k-points): 36 s on 16 vCPUs (AMD EPYC)."]}}